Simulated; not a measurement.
{"formula": "Rh2MnIn", "space_group": "P4/mmm", "property": "optical response and colour of a metal", "method": {"name": "r²SCAN", "program": "our DFT code", "known_error": "In our tests on 21 metals, its reflectance near 633 nm missed the measured one by 4 percentage points in the median, but by 19 to 28 in copper, TiN and AuAl₂, and in an earlier test by 38 in VN."}, "notes": ["The spectrum is that of independent particles, without local fields or spin–orbit coupling. The free electrons' damping isn't calculated, but taken as 0.1 eV. The transitions between bands are smeared by 0.1 eV, and their lifetimes, which would smooth peaks and dips, are left out.", "A reflectance is a flat surface's at normal incidence, and the colour is that of its mirror reflection in daylight. They and ε are means over polarisations. The film is free-standing and has that mean ε, and the sunlight is AM1.5G. The sphere is far smaller than the wavelength, and a value for a range is a mean over photon energy.", "These are the figures of the magnetic order that is given, and can change much with that order. The plasma energy and colour can be far off if the moments are false.", "The lowest plasmon is taken as the first energy at which ε₁ rises through zero with an ε₂ under 2, or under 5 if that zero is sharp. The strongest peak of energy loss can lie far higher. Over 8 eV ε₁ often grazes zero, so the plasmon can be many eV wide, and another zero could have counted. Its energy hasn't been tested against measurement.", "The remaining notes are on the crystal's structure and ground state.", "r²SCAN can give a metal moments that are too large, or that the real one lacks, and can choose the wrong order."], "values": {"unscreened_plasma_energy_of_free_electrons_eV": 4.57, "least_unscreened_plasma_energy_over_polarisations_eV": 4.42, "polarisation_of_plasmon_and_onset": "none, as they are those of the mean ε", "lowest_plasmon_eV": 12.81, "interband_onset_eV": null, "reflectance_percent": {"450 nm": 46, "550 nm": 48, "633 nm": 50, "650 nm": 51}, "permittivity_at_633_nm": {"ε1": 0.8, "ε2": 17}, "interband_ε2": {"0.5 eV": 36, "0.75 eV": 25, "1 eV": 21, "1.25 eV": 23, "1.5 eV": 22, "2 eV": 17, "3 eV": 14, "5 eV": 7.0}, "colour_CIELAB": {"L*": 75, "a*": 1, "b*": 3, "C*": 3}, "sunlight_absorbed_by_an_opaque_piece_percent": 46, "daylight_through_a_10_nm_film_percent": 28, "width_of_hyperbolic_range_eV": 0.0, "absorption_of_a_small_sphere_in_water_um2_per_um3": {"400 to 700 nm": 15, "700 to 1350 nm": 6.3}, "mean_interband_ε2_from_800_to_2500_nm": 24}, "structure": {"cell": {"a": 4.402, "c": 3.163}, "sites": [["Rh", "2e", 0, 0.5, 0.5], ["Mn", "1a", 0, 0, 0], ["In", "1c", 0.5, 0.5, 0]], "relaxed_in": "r²SCAN", "starting_structure": "a calculated one from the Open Quantum Materials Database"}, "ground_state": {"method": "r²SCAN", "program": "our DFT code", "energy_above_hull_meV_per_atom": 24, "magnetic_order": "ferromagnetic"}, "repeats": [{"of": "a metal's optical spectrum", "report": ["Where the record gives no value, any figure that this repeat has for it isn't a value either.", "Optical spectrum by independent particles, in VASP with r²SCAN, on the structure that r²SCAN relaxed in our DFT code, without local fields or spin–orbit coupling. It takes from our DFT code what the highest bands add to ε₁. The free electrons' damping isn't calculated, but taken as 0.1 eV. VASP smears the transitions by 0.25 eV, against 0.1 in our DFT code, so more of the lowest ones' absorption can show at 0.5 eV.", "The free electrons' plasma energy is 4.41 eV (4.2 across c and 4.8 along c). The plasmon is given for light polarised along c, where the crystal conducts best. That polarisation's ε₁ first rises through zero at 1.55 eV, but with an ε₂ of 17 that is too damped to count as a plasmon. The lowest zero that is sharp, or has little loss, is the plasmon at 12.61 eV.", "The transitions between bands give a mean ε₂ of 40 at 0.5 eV, 23 at 1 eV, 17 at 2 eV, 14 at 3 eV and 7.3 at 5 eV. For light polarised along c, their ε₂ is already over 1 at 0.3 eV, the lowest energy that is looked at, so no onset is given. A clear window, in which it stays under 1 just above the plasmon, is looked for only where the plasmon lies under 5 eV.", "At 633 nm (1.96 eV) the mean ε is 1.0 + 17i, which carries no surface plasmon at this wavelength, so that the quality −ε₁/ε₂ counts as 0, and a flat surface reflects 50%, as a mean over polarisations. By axis, ε is −0.13 + 19i across c and 3.4 + 14i along c. By axis it reflects 53% across c and 45% along c, a contrast of 8 points.", "It reflects 46% at 450 nm, 48% at 550 nm and 51% at 650 nm. In daylight that is a lightness L* of 75, with a* = 1 (red is positive and green negative) and b* = 2 (yellow is positive and blue negative), for a chroma of 3.", "An opaque piece absorbs 46% of sunlight (AM1.5G), and a free film 10 nm thick, with its ε averaged over directions, would pass 28% of daylight.", "A sphere of it in water, far smaller than the wavelength, has a cross-section for absorption, in μm² for each μm³, of 15 from 400 to 700 nm and 6.3 from 700 to 1350 nm, as means over photon energy. It has no strong, clear peak between 0.5 and 5 eV, but rises to 64 by 5 eV. The sphere's plasmon needs ε₁ near −3.5 and a small ε₂.", "From 800 to 2500 nm the transitions between bands give a mean ε₂ of 26. Within that range their ε₂ is 40 at 0.5 eV, 28 at 0.75 eV, 23 at 1 eV, 23 at 1.25 eV and 22 at 1.5 eV.", "From 7.27 eV to 8 eV, the highest that is looked at, ε₁ is negative for one polarisation and positive for another, and that is the widest of several such stretches. But to count as hyperbolic it has to be larger in size than ε₂ in both, and no such range is 0.05 eV wide. Within that stretch it comes nearest at 7.78 eV, where ε is −0.17 + 4.4i across c and 0.23 + 4.2i along c.", "These values are from the mean of the spectra on several k-meshes, whose plasma energies are 4.4, 4.4 and 4.4 eV."]}], "notes_on_the_results": {"notes": ["The free electrons' plasma energy is 4.57 eV (4.4 across c and 4.9 along c). The mean ε₁ first rises through zero at 1.10 eV, but with an ε₂ of 23 that is too damped to count as a plasmon. The lowest zero that is sharp, or has little loss, is the plasmon at 12.81 eV.", "The mean ε₂ of the transitions between bands is already over 1 at 0.3 eV, the lowest energy that is looked at, so no onset is given. A clear window, in which it stays under 1 just above the plasmon, is looked for only where the plasmon lies under 5 eV.", "At 633 nm, by axis, ε is −0.47 + 19i across c and 3.3 + 14i along c. Depending on the polarisation, it reflects 53% across c and 45% along c, a contrast of 9 points by the unrounded values.", "The absorption of a small sphere of it in water has no strong, clear peak between 0.5 and 5 eV, but rises to 66 μm² per μm³ by 5 eV. The sphere's plasmon needs ε₁ near −3.5 and a small ε₂.", "From 1.01 eV to 1.60 eV, ε₁ is negative for one polarisation and positive for another, and that is the widest of several such stretches. But to count as hyperbolic it has to be larger in size than ε₂ in both, and no such range is 0.05 eV wide. Within that stretch it comes nearest at 1.20 eV, where ε is 4.9 + 25i across c and −4.3 + 21i along c.", "The remaining notes are on the crystal's structure and ground state.", "The crystal lies 24 meV per atom above another structure of this formula, one from the Materials Project in space group Fm-3m."]}, "run_times": {"this_property": ["Our DFT code, r²SCAN single point with independent-particle optics (4 atoms, 3,456 k-points, 69 bands, k·p interpolation between the k-points, spin-polarised): 2.4 min on 4 vCPUs (Intel Xeon)."]}}